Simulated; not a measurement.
{"formula": "Ba2Ca3Ga2", "space_group": "C2/m", "property": "plasma frequency and Fermi velocity", "method": {"name": "r²SCAN", "program": "The DFT code and BoltzTraP2 26.3.1", "known_error": "In our tests on 28 metals, its plasma frequencies missed the measured ones by 13% in the median and were mostly too high, most of all in the magnets Fe and FeSn, at 1.7 and 2.6 times the measured."}, "notes": ["BoltzTraP2 interpolated the bands from 1690 irreducible k-points. The sums over the Fermi surface are at 300 K, without spin–orbit coupling. The plasma frequency is Drude's, unscreened. All electrons are taken to have one mean free path λ, which isn't calculated. Correlations that make electrons heavier are left out.", "These are the figures of the magnetic order that is given, and can change much with that order."], "caution": "Some of these results are doubtful; see the notes after them.", "structure": {"cell": {"a": 12.312, "b": 5.194, "c": 8.705, "beta": 110.38}, "sites": [["Ba", "4i", 0.3595, 0, 0.1991], ["Ca", "2a", 0, 0, 0], ["Ca", "4i", 0.141, 0, 0.4361], ["Ga", "4i", 0.3484, 0, 0.7821]], "relaxed_in": "r²SCAN", "starting_structure": "a calculated one from the Alexandria database"}, "values": {"plasma_frequency_eV": 0.83, "rms_fermi_velocity_1e5_m_per_s": 2.14, "resistivity_times_mean_free_path_1e-16_ohm_m2": 172, "lowest_plasma_frequency_eV": 0.65, "highest_plasma_frequency_eV": 1.01, "resistivity_times_mean_free_path_along_best_axis_1e-16_ohm_m2": 136, "resistivity_times_mean_free_path_along_worst_axis_1e-16_ohm_m2": 235}, "ground_state": {"method": "r²SCAN", "program": "dft", "energy_above_hull_meV_per_atom": 57, "magnetic_order": "antiferromagnetic"}, "notes_on_the_results": {"notes": ["The plasma frequency is 1.01 eV along b, 0.78 at 4° from a and 0.65 at 4° from the normal to the ab plane, with a root mean square of 0.83. On their own k-mesh, these sums have 0.21 states per eV and atom at the Fermi level.", "The resistivity times λ is 136 × 10⁻¹⁶ Ω m² along b, 171 at 6° from a and 235 at 6° from the normal to the ab plane, with a harmonic mean of 172.", "In this method it has few carriers, whose number rests on a slight overlap of the bands, so these figures are only rough.", "The remaining notes are on the crystal's structure and ground state.", "DFT often gives a metal weak moments that the real one lacks, so this one's may not be real."]}, "run_times": {"this_property": ["r²SCAN single point with band energies, 7 runs (7 atoms, 400 k-points, spin-polarised): from 56 s (bands at 86 k-points) to 2.4 min (bands at 1,690 k-points) on 16 vCPUs (AMD EPYC), summing to 9.5 min.", "BoltzTraP2, band interpolation and Boltzmann transport, 4 runs (7 atoms, 12 bands): from 3 s (86 irreducible k-points) to 13 s (1,690 irreducible k-points) on 4 vCPUs (Intel Xeon), summing to 22 s.", "Together these used 2.6 vCPU-hours."]}}